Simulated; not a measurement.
{"material": "amorphous SiO₂/largely crystalline HfO₂ with an oxide layer of 50% Nb and 50% Tb", "family": "dipole layers between amorphous silica and largely crystalline hafnia", "design": {"dopant": "Nb", "codopant": "Tb", "share": 50}, "added_cations_1e14_per_cm2": {"Nb": 3.63, "Tb": 3.63}, "method": "Learned potentials made this structure. NEP89 quenched the two films, and PET-MAD relaxed them, and then, with every mass set to 25 u, melted the middle of the stack at 5000 K, held it at 3200 K for 4.5 ps, cooled it to 1400 K in 9 ps and then to 100 K, and relaxed it. r²SCAN in our DFT code at 500 eV (PAW, Γ point, dipole correction) then relaxed it for up to 12 steps, towards 0.12 eV/Å. Atoms tagged 0 stayed where the potentials put them, and those tagged 2 moved as one body. The undoped stacks' and crystalline oxides' values were calculated beforehand in our DFT code, with the same PAW files. A threshold shift is the vacuum step of a blank, which is the same stack with a layer of HfO₂, less this stack's. The learned potential is poor for open 4f shells, so it melted Y in place of Tb, and only the DFT relaxation tells the two apart. There Tb is trivalent, with its 4f electrons held in the core, so their levels are left out of the gap.", "check_against_measurements": "This method missed its check: for six elements, differences between mean shifts were 0.32 V off, where 0.25 was allowed and predicting no change gives 0.44. That supports a large change's direction, and not its size. The other quantities are unchecked. No measured shift was compared for Nb. No measured shift was compared for Tb.", "limits": "There is no silicon channel, gate metal or fixed charge, and the layer was put at the interface by hand. The potentials have no explicit long-range electrostatics. PET-MAD's energies favour large dipoles more than r²SCAN's do, so it probably exaggerates differences between layers. The slab's free faces can set its gap. The melt's height is fixed by an assumed volume for each oxide, which the added thickness mostly repeats.", "note": "This is one small glass. Its step scatters from glass to glass by 0.6 to 1.2 V, depending on the layer, so only the mean of many is a prediction. A state's shares are as our DFT code divides it among the atoms, and another division would give other shares.", "caution": "Some of these results are doubtful; see the notes after them.", "zero_of_the_shifts": "The blank only adds HfO₂ to HfO₂, which should shift nothing, yet its vacuum step lies 0.26 ± 0.05 V from that of the stack with no layer, for an unknown cause. So the zero of these shifts is unsure by about that much, and those from the blank were mostly more negative than the measured ones. This layer's mean shift is negative from the blank and positive from the stack with no layer, so the calculation doesn't show which way it moves a threshold.", "threshold_shift_of_all_cells_V": {"mean": -0.138, "standard_error": 0.072, "cells": 128, "mean_from_the_stack_with_no_layer": 0.127}, "r2SCAN": {"vacuum_step_hafnia_less_silica_eV": -0.915, "slab_gap_eV": 3.468, "highest_filled_state_shares": {"O": 0.95, "Si": 0.02, "Hf": 0.0, "Nb": 0.0, "Tb": 0.02}, "lowest_empty_state_shares": {"O": 0.32, "Si": 0.01, "Hf": 0.02, "Nb": 0.64, "Tb": 0.02}, "threshold_shift_V": -0.351, "largest_force_left_eV_per_angstrom": 0.551, "dopants": {"Nb": {"effective_coordination_number": 5.02, "oxygen_bond_angstrom": 1.946, "share_of_its_oxygens_on_Si": 0.35, "share_of_its_oxygens_on_Hf": 0.45}, "Tb": {"effective_coordination_number": 4.67, "oxygen_bond_angstrom": 2.262, "share_of_its_oxygens_on_Si": 0.5, "share_of_its_oxygens_on_Hf": 0.19}}, "Si_O_Si_bridges": 42, "oxygens_on_one_Si": 12, "O_O_bonds": 0}, "structure_from_the_learned_potentials": {"cell_angstrom": [10.5, 10.5, 30.0], "elements": "O O Si O O O O O O Si Si O Si Si Si O O O Si O O O Si O O O Si Si O O Si O O O Si O Si O O Si O O O O O Si O Si O Si Si O O Si Si Si O O O O O Si O O O O Si Si O O O O Hf O O Hf Hf O O Hf O O O Hf O O O O O O O O O Hf O O O Hf Hf O O Hf O Hf O O Hf O Hf O Hf O O O Hf O Hf Hf O O O O O Hf Hf O Hf Hf Hf Hf O O O O O O Hf O O O O Hf O O O O Nb O O Tb O O Nb Nb O O O O O O Tb O Nb O Tb O Tb O", "tags": "011110111000001011111011111000010110111000100010011000110110111011010101211221211111222112112222112221111222212121111222221121121111112211222222111111111111111111111111", "positions_angstrom": [[4.499, 5.243, 8.301], [1.962, 2.694, 10.016], [4.819, 4.79, 15.806], [9.76, 7.845, 12.246], [4.958, 0.532, 12.538], [5.368, 9.921, 8.131], [6.943, 7.13, 15.498], [1.355, 8.161, 10.596], [10.334, 4.653, 13.022], [0.792, 3.009, 8.952], [7.914, 2.068, 6.677], [8.447, 5.785, 8.81], [2.76, 0.124, 5.937], [0.438, 2.083, 6.167], [0.483, 7.117, 11.5], [2.792, 8.955, 5.523], [3.428, 5.621, 13.713], [1.444, 6.811, 12.79], [2.954, 7.062, 13.328], [10.454, 5.986, 10.499], [2.132, 10.16, 12.203], [0.823, 3.657, 5.782], [5.288, 7.601, 11.618], [6.045, 0.951, 10.134], [7.571, 0.4, 12.128], [8.278, 4.672, 11.235], [2.895, 3.62, 11.01], [3.788, 9.513, 8.324], [1.086, 4.467, 8.233], [6.609, 2.054, 5.672], [2.963, 7.455, 6.354], [5.221, 6.443, 10.498], [4.731, 3.863, 6.047], [8.155, 3.234, 13.537], [4.325, 5.204, 9.907], [4.02, 1.155, 5.518], [6.667, 6.267, 14.115], [3.635, 7.95, 11.979], [5.971, 8.97, 11.172], [8.201, 5.135, 7.353], [9.337, 1.757, 5.924], [6.716, 5.608, 6.784], [9.69, 10.052, 13.782], [8.079, 3.522, 7.381], [2.84, 0.066, 7.556], [6.01, 0.874, 8.546], [8.074, 5.86, 13.497], [5.057, 2.26, 6.204], [9.622, 5.495, 6.583], [9.281, 4.968, 10.015], [8.755, 4.514, 12.793], [3.342, 8.028, 7.831], [1.396, 0.926, 5.476], [5.08, 5.308, 6.772], [8.064, 10.332, 13.542], [9.359, 8.394, 13.703], [7.493, 1.018, 7.868], [2.597, 3.108, 12.514], [6.01, 4.901, 14.705], [1.676, 6.366, 6.371], [5.731, 7.02, 13.042], [6.093, 0.103, 11.51], [9.885, 3.462, 9.666], [4.261, 6.503, 5.974], [3.464, 9.604, 9.914], [9.701, 7.573, 15.053], [0.707, 5.04, 6.72], [2.549, 9.098, 11.127], [0.707, 1.94, 7.749], [2.782, 5.239, 10.553], [5.08, 1.998, 7.817], [4.5, 3.667, 10.521], [9.023, 4.796, 22.984], [5.499, 10.303, 20.77], [9.059, 10.338, 20.777], [3.772, 2.209, 24.09], [7.272, 2.21, 24.092], [4.395, 6.237, 16.348], [5.521, 6.158, 24.465], [1.967, 9.026, 19.083], [1.968, 10.331, 20.824], [2.069, 7.589, 20.562], [8.726, 9.252, 16.936], [9.1, 9.066, 19.084], [0.268, 8.932, 22.708], [9.024, 3.354, 24.514], [3.771, 8.932, 22.706], [1.945, 8.956, 17.012], [3.685, 4.865, 18.972], [3.776, 6.21, 22.506], [5.672, 1.283, 16.63], [8.98, 7.655, 20.645], [7.266, 8.93, 22.707], [9.016, 10.044, 22.992], [7.27, 6.212, 22.506], [9.017, 0.91, 24.464], [7.246, 10.29, 18.885], [0.27, 6.497, 20.406], [5.519, 10.048, 22.995], [7.276, 3.682, 22.698], [2.021, 3.351, 24.508], [0.258, 1.198, 20.399], [5.527, 2.373, 20.753], [5.592, 3.788, 19.199], [9.025, 5.101, 20.878], [0.272, 6.212, 22.505], [5.524, 4.798, 22.983], [5.52, 0.913, 24.471], [0.268, 7.455, 24.095], [2.211, 2.774, 17.416], [3.77, 7.456, 24.094], [5.946, 9.224, 17.013], [9.016, 8.6, 24.519], [5.5, 5.122, 20.84], [8.968, 3.781, 19.323], [1.992, 5.102, 20.859], [7.32, 6.466, 20.347], [0.27, 2.208, 24.088], [2.019, 6.156, 24.461], [3.774, 3.68, 22.696], [2.02, 0.909, 24.462], [0.268, 0.961, 22.505], [0.065, 2.545, 18.765], [7.244, 1.207, 20.422], [7.266, 7.456, 24.096], [3.703, 3.65, 15.344], [1.864, 3.842, 19.108], [2.019, 10.043, 22.99], [5.345, 9.122, 18.895], [3.753, 6.381, 20.305], [2.95, 1.074, 15.588], [9.023, 2.37, 20.766], [2.064, 2.344, 20.434], [0.299, 10.424, 18.772], [3.778, 0.961, 22.507], [2.019, 8.599, 24.517], [3.825, 1.161, 20.399], [5.411, 3.88, 17.045], [7.267, 0.962, 22.508], [0.272, 3.681, 22.694], [5.517, 8.603, 24.524], [2.023, 4.795, 22.983], [9.02, 6.158, 24.463], [5.522, 3.356, 24.509], [7.86, 7.456, 18.407], [4.255, 2.244, 18.678], [3.991, 2.198, 16.7], [0.22, 5.049, 18.964], [7.744, 8.713, 13.591], [8.498, 3.278, 15.583], [7.377, 0.539, 14.802], [3.685, 10.258, 18.894], [2.834, 7.426, 16.365], [8.468, 7.116, 16.535], [8.799, 5.323, 16.632], [3.071, 8.118, 14.559], [0.23, 7.848, 18.828], [7.283, 5.009, 18.989], [3.611, 7.694, 18.514], [0.146, 2.977, 15.445], [0.553, 1.39, 16.81], [7.301, 2.578, 18.917], [7.267, 0.123, 16.69], [1.636, 6.141, 16.074], [3.148, 1.106, 13.349], [8.703, 1.466, 16.888], [1.511, 4.478, 14.308], [5.589, 7.565, 20.172]]}, "structure_after_r2SCAN": {"cell_angstrom": [10.5, 10.5, 30.0], "elements": "O O Si O O O O O O Si Si O Si Si Si O O O Si O O O Si O O O Si Si O O Si O O O Si O Si O O Si O O O O O Si O Si O Si Si O O Si Si Si O O O O O Si O O O O Si Si O O O O Hf O O Hf Hf O O Hf O O O Hf O O O O O O O O O Hf O O O Hf Hf O O Hf O Hf O O Hf O Hf O Hf O O O Hf O Hf Hf O O O O O Hf Hf O Hf Hf Hf Hf O O O O O O Hf O O O O Hf O O O O Nb O O Tb O O Nb Nb O O O O O O Tb O Nb O Tb O Tb O", "tags": "011110111000001011111011111000010110111000100010011000110110111011010101211221211111222112112222112221111222212121111222221121121111112211222222111111111111111111111111", "positions_angstrom": [[4.499, 5.243, 8.301], [1.974, 2.688, 9.992], [4.442, 5.043, 15.442], [10.089, 7.796, 12.532], [4.947, 0.543, 12.521], [5.368, 9.921, 8.131], [6.878, 7.216, 15.433], [1.45, 8.05, 10.71], [10.282, 4.495, 12.809], [0.792, 3.009, 8.952], [7.914, 2.068, 6.677], [8.447, 5.785, 8.81], [2.76, 0.124, 5.937], [0.438, 2.083, 6.167], [0.6, 6.978, 11.59], [2.792, 8.955, 5.523], [3.695, 5.733, 13.955], [1.647, 6.414, 12.742], [2.998, 7.047, 13.405], [10.39, 6.016, 10.54], [2.151, 10.174, 12.2], [0.823, 3.657, 5.782], [5.312, 7.59, 11.596], [6.019, 0.97, 10.128], [7.585, 0.322, 12.059], [8.182, 4.698, 11.215], [2.866, 3.651, 10.982], [3.788, 9.513, 8.324], [1.086, 4.467, 8.233], [6.609, 2.054, 5.672], [2.963, 7.455, 6.354], [5.171, 6.471, 10.454], [4.731, 3.863, 6.047], [8.013, 3.114, 13.428], [4.298, 5.213, 9.892], [4.02, 1.155, 5.518], [6.711, 6.251, 14.115], [3.685, 7.934, 12.067], [5.941, 8.979, 11.147], [8.201, 5.135, 7.353], [9.337, 1.757, 5.924], [6.716, 5.608, 6.784], [9.588, 10.088, 13.915], [8.079, 3.522, 7.381], [2.84, 0.066, 7.556], [6.01, 0.874, 8.546], [8.138, 5.68, 13.663], [5.057, 2.26, 6.204], [9.622, 5.495, 6.583], [9.249, 4.973, 10.034], [8.692, 4.379, 12.739], [3.342, 8.028, 7.831], [1.396, 0.926, 5.476], [5.08, 5.308, 6.772], [7.982, 10.216, 13.483], [9.424, 8.408, 13.847], [7.493, 1.018, 7.868], [2.54, 3.193, 12.486], [5.976, 4.934, 14.758], [1.676, 6.366, 6.371], [5.866, 6.931, 12.932], [6.071, 0.11, 11.492], [9.89, 3.48, 9.683], [4.261, 6.503, 5.974], [3.461, 9.562, 9.92], [9.625, 7.636, 15.247], [0.707, 5.04, 6.72], [2.589, 9.08, 11.173], [0.707, 1.94, 7.749], [2.743, 5.252, 10.489], [5.08, 1.998, 7.817], [4.484, 3.698, 10.538], [8.581, 5.129, 22.841], [5.062, 10.621, 20.627], [8.63, 10.674, 20.641], [3.329, 2.543, 23.946], [6.829, 2.544, 23.948], [4.198, 6.455, 16.253], [5.078, 6.492, 24.321], [1.522, 9.289, 18.916], [1.528, 10.643, 20.68], [1.622, 7.893, 20.404], [8.325, 9.4, 16.866], [8.665, 9.358, 19.006], [-0.175, 9.266, 22.565], [8.582, 3.687, 24.37], [3.329, 9.265, 22.562], [1.592, 9.074, 16.876], [3.255, 5.129, 18.844], [3.333, 6.544, 22.363], [5.315, 1.487, 16.344], [8.552, 7.98, 20.56], [6.824, 9.264, 22.563], [8.574, 10.378, 22.848], [6.827, 6.545, 22.363], [8.575, 1.244, 24.321], [6.819, 10.542, 18.76], [-0.166, 6.786, 20.275], [5.077, 10.382, 22.851], [6.834, 4.015, 22.555], [1.578, 3.685, 24.364], [-0.176, 1.517, 20.24], [5.101, 2.685, 20.585], [5.139, 4.079, 19.025], [8.591, 5.41, 20.707], [-0.17, 6.546, 22.361], [5.082, 5.132, 22.84], [5.078, 1.247, 24.327], [-0.174, 7.788, 23.951], [1.832, 3.132, 17.192], [3.328, 7.79, 23.951], [5.494, 9.401, 16.926], [8.573, 8.933, 24.375], [5.04, 5.419, 20.708], [8.53, 4.124, 19.098], [1.558, 5.405, 20.712], [6.877, 6.752, 20.247], [-0.172, 2.542, 23.945], [1.577, 6.49, 24.317], [3.332, 4.014, 22.553], [1.578, 1.243, 24.318], [-0.175, 1.295, 22.362], [-0.363, 2.83, 18.567], [6.819, 1.542, 20.249], [6.824, 7.789, 23.952], [3.448, 3.713, 15.069], [1.43, 4.135, 18.902], [1.577, 10.377, 22.846], [4.919, 9.393, 18.817], [3.316, 6.64, 20.189], [2.505, 1.314, 15.492], [8.585, 2.701, 20.557], [1.639, 2.642, 20.229], [-0.123, 10.691, 18.634], [3.335, 1.295, 22.364], [1.577, 8.932, 24.374], [3.378, 1.436, 20.258], [4.865, 4.111, 16.872], [6.825, 1.295, 22.364], [-0.17, 4.015, 22.551], [5.074, 8.936, 24.38], [1.581, 5.129, 22.84], [8.578, 6.492, 24.319], [5.08, 3.689, 24.366], [7.47, 7.668, 18.356], [3.854, 2.454, 18.519], [3.661, 2.423, 16.576], [-0.192, 5.351, 18.831], [7.836, 8.572, 13.441], [7.937, 3.477, 15.527], [7.024, 0.27, 14.639], [3.238, 10.498, 18.764], [2.568, 7.522, 16.384], [8.282, 7.211, 16.637], [8.451, 5.38, 16.851], [2.795, 8.174, 14.529], [-0.245, 8.096, 18.662], [6.792, 5.289, 18.897], [3.228, 7.903, 18.416], [-0.347, 3.299, 15.412], [0.18, 1.65, 16.648], [6.873, 2.858, 18.684], [6.87, 0.214, 16.529], [1.462, 6.146, 16.051], [3.12, 1.205, 13.334], [8.267, 1.594, 16.651], [1.24, 4.442, 14.378], [5.167, 7.87, 20.099]]}, "notes_on_the_results": {"known_limit": "Where our DFT code holds a lanthanide's 4f shell in the core, it uses pslibrary's PAW files with an added f projector. That projector was set by agreement with VASP, so a repeat in VASP isn't wholly independent. "}, "run_times": ["melt and quench of 2 cells with the learned potential PET-MAD, 64 runs (168 atoms): 2,110 to 5,756 s each on 4 vCPUs (AMD EPYC, Intel Xeon).", "r²SCAN relaxation in our DFT code, 128 runs (168 atoms): 141 to 1,227 s each on 16 vCPUs (AMD EPYC, Intel Xeon).", "HSE06 single point in our DFT code, 4 runs (168 atoms): 643 to 1,823 s each on 16 vCPUs (AMD EPYC, Intel Xeon)."]}